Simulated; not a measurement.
{"formula": "La2PdCu", "space_group": "P2_1/m", "property": "electric field gradients and quadrupole couplings", "method": {"name": "r²SCAN", "program": "our DFT code", "known_error": "In our tests on 74 crystals, 83 quadrupole couplings of various elements lay typically 10% from the measured ones, and within 25% four times in five, though small ones can be far off."}, "notes": ["The gradients are for atoms at rest. Vzz is the tensor's principal value of largest size. A coupling is the size of eQVzz/h, for the isotope's tabulated quadrupole moment Q (Stone, IAEA, INDC(NDS)-0833, 2021). A site's number counts its element's sites in the structure's order.", "The gradient at Pd is what is left of large parts that cancel. In our repeats of gradients over 0.3 × 10²¹ V/m² that passed our other checks, our DFT code's and VASP's sizes differed by over a quarter at 3 of 36 sites of Pd and 12 of 55 of Pt."], "caution": "Some of these results are doubtful; see the notes after them.", "structure": {"cell": {"a": 5.886, "b": 4.629, "c": 7.934, "beta": 109.44}, "sites": [["La", "2e", 0.2296, 0.25, 0.4325], ["La", "2e", 0.2298, 0.25, 0.934], ["Pd", "2e", 0.6534, 0.25, 0.7871], ["Cu", "2e", 0.6483, 0.25, 0.287]], "relaxed_in": "r²SCAN", "starting_structure": "a calculated one from the Alexandria database"}, "values": {"sites": {"La1": {"Vzz_1e21_V_per_m2": -4.7, "asymmetry": 0.78, "isotope": "139La", "quadrupole_coupling_size_MHz": 23.4, "highest_NQR_line_MHz": 4.69}, "La2": {"Vzz_1e21_V_per_m2": -3.85, "asymmetry": 0.83, "isotope": "139La", "quadrupole_coupling_size_MHz": 19.2, "highest_NQR_line_MHz": 3.81}, "Pd": {"Vzz_1e21_V_per_m2": 6.78, "asymmetry": 0.86, "isotope": "105Pd", "quadrupole_coupling_size_MHz": 108, "highest_NQR_line_MHz": 29.3}, "Cu": {"Vzz_1e21_V_per_m2": 3.63, "asymmetry": 0.54, "Vzz_axis": "along c", "isotope": "63Cu", "quadrupole_coupling_size_MHz": 19.3, "highest_NQR_line_MHz": 10.1}}}, "ground_state": {"method": "r²SCAN", "program": "our DFT code", "energy_above_hull_meV_per_atom": 14, "magnetic_order": "none"}, "notes_on_the_results": {"notes": ["By Löwdin's projections, Cu's d orbitals hold 9.69 electrons, and dxy + dx²−y² − (dxz + dyz)/2 − dz² is −0.01, with z along the axis of Vzz. These counts move charge from anions to cations, so they compare only between sites with like neighbours, and to about 0.03 electron. A positive imbalance makes Vzz more positive, but uneven p orbitals, which aren't counted, often outweigh it.", "At La1, La2 and Pd, a coarser mesh of k-points may change the gradient by up to a quarter, or by 0.04 × 10²¹ V/m² where it is small.", "Where the asymmetry is near 1, Vzz's sign and axis say little."]}, "run_times": {"this_property": ["Our DFT code, r²SCAN single point with electric field gradients, 2 runs (8 atoms): 24 s (882 k-points) and 45 s (1,944 k-points) on 16 vCPUs (AMD EPYC).", "Our DFT code, r²SCAN single point (8 atoms, 486 k-points): 20 s on 16 vCPUs (AMD EPYC).", "Together these used 24 vCPU-minutes."]}}